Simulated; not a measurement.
{"formula": "Ba2V2O7", "space_group": "P-1", "property": "phonon spectrum", "method": {"name": "harmonic phonons by finite displacements in r²SCAN", "program": "The DFT code for the forces and phonopy 4.13 for the interpolation, with our own scripts for the force constants and sums", "known_error": "In our tests of r²SCAN on insulators without moments, the highest optical frequency at Γ, without any longitudinal shift, was typically 1.3% from the measured one (91 crystals) and the entropy at 298 K 1.2% (62), with nine in ten within about 6 and 4%, but one soft polar mode was 30% too low."}, "notes": ["The force constants are from frozen waves at 8 distinct wavevectors, on a superlattice that is at least 14 Å across.", "The LO–TO splitting is from Born charges and ε∞ found by perturbation theory with r²SCAN.", "The optical frequencies at Γ are without the shift of the longitudinal modes.", "The sums over the modes are given whether or not the crystal survives to each temperature, and leave out anharmonicity and thermal expansion.", "An instability between the calculated wavevectors could be missed, as could a weak one to a uniform strain.", "The Debye temperature is that of a Debye spectrum with the same mean frequency, and can lie far from the usual one, which rests on the sound waves.", "The dispersion's lines are in the reciprocal axes of the conventional cell, and run from Γ up to the wave that doubles the primitive cell. A point with * is interpolated, which is least sure for the lowest branches, and can make a real mode imaginary. At ζ = 0 the longitudinal modes have their shift for that direction.", "Wavevectors q are in the reciprocal axes of the conventional cell.", "The remaining notes are on the crystal's structure and ground state.", "A crystal with this formula and space group has been made, but this one began from another, predicted structure, and needn't have the same arrangement of atoms.", "In our tests on thirteen oxides of pentavalent V, the gap in r²SCAN was from 13% narrower than the measured one to 30% wider, and more often wider."], "caution": "The crystal's structure or ground state is in some doubt; see the notes after the results.", "structure": {"cell": {"a": 7.105, "b": 7.378, "c": 7.632, "alpha": 89.06, "beta": 63.13, "gamma": 84.05}, "sites": [["Ba", "2i", 0.1986, 0.4334, 0.2257], ["Ba", "2i", 0.2591, 0.8558, 0.8059], ["V", "2i", 0.2126, 0.947, 0.3433], ["V", "2i", 0.3324, 0.339, 0.7347], ["O", "2i", 0.0357, 0.8978, 0.6071], ["O", "2i", 0.1516, 0.2315, 0.9286], ["O", "2i", 0.2174, 0.4335, 0.5983], ["O", "2i", 0.2221, 0.7986, 0.1799], ["O", "2i", 0.3699, 0.1104, 0.2334], ["O", "2i", 0.3984, 0.5082, 0.8406], ["O", "2i", 0.4453, 0.8187, 0.4017]], "relaxed_in": "r²SCAN", "starting_structure": "a guess, made by putting other elements into another crystal's structure, and relaxing or resizing it with learned potentials"}, "values": {"has_imaginary_modes": false, "highest_frequency_cm-1": 974, "optical_frequencies_at_gamma_cm-1": [39, 44, 53, 73, 79, 81, 82, 91, 96, 97, 99, 114, 122, 131, 134, 142, 151, 160, 164, 170, 171, 178, 182, 185, 198, 211, 232, 237, 246, 265, 276, 300, 310, 321, 333, 344, 356, 366, 370, 377, 388, 394, 403, 407, 413, 441, 448, 516, 519, 634, 667, 748, 756, 790, 799, 819, 830, 854, 855, 861, 873, 925, 942], "highest_longitudinal_frequency_at_gamma_cm-1": 974, "frequencies_at_zone_boundary_cm-1": {"q = (1/2, 1/2, 0)": [29, 50, 56, 61, 69, 73, 79, 82, 86, 86, 101, 105, 106, 109, 124, 126, 128, 132, 142, 144, 153, 162, 163, 165, 184, 186, 192, 201, 213, 225, 235, 245, 270, 278, 309, 317, 327, 334, 344, 361, 366, 370, 380, 382, 391, 401, 406, 417, 438, 444, 518, 522, 647, 670, 745, 781, 793, 808, 822, 832, 851, 860, 879, 914, 923, 948], "q = (0, 0, 1/2)": [33, 39, 49, 50, 64, 70, 71, 81, 84, 87, 92, 93, 100, 109, 114, 121, 122, 137, 149, 159, 161, 169, 170, 172, 180, 187, 191, 197, 210, 234, 237, 247, 281, 283, 301, 307, 324, 329, 349, 363, 363, 375, 383, 388, 389, 394, 403, 408, 440, 448, 519, 519, 667, 670, 746, 754, 790, 799, 833, 849, 857, 858, 873, 879, 938, 953], "q = (0, 1/2, 0)": [34, 40, 45, 46, 56, 65, 76, 79, 82, 84, 94, 106, 110, 110, 126, 128, 128, 136, 142, 150, 160, 164, 167, 172, 180, 185, 193, 205, 205, 232, 232, 260, 276, 277, 310, 316, 321, 331, 345, 360, 362, 373, 379, 382, 390, 394, 401, 411, 441, 458, 516, 536, 630, 668, 749, 764, 799, 818, 827, 836, 853, 868, 871, 875, 945, 959], "q = (1/2, 0, 0)": [37, 46, 53, 55, 60, 64, 75, 82, 87, 89, 89, 93, 96, 110, 110, 122, 132, 137, 145, 147, 154, 159, 163, 168, 175, 178, 187, 205, 207, 220, 232, 259, 280, 281, 316, 316, 333, 340, 344, 355, 365, 372, 389, 390, 392, 401, 402, 411, 446, 448, 520, 537, 649, 672, 756, 770, 801, 809, 830, 833, 854, 862, 864, 905, 923, 940], "q = (1/2, 1/2, 1/2)": [38, 55, 61, 65, 76, 77, 80, 82, 94, 96, 97, 104, 104, 109, 116, 128, 136, 139, 141, 149, 152, 161, 163, 170, 179, 193, 194, 202, 208, 231, 234, 246, 272, 279, 312, 320, 324, 333, 344, 356, 363, 371, 377, 379, 384, 396, 412, 418, 442, 445, 517, 523, 631, 672, 752, 763, 792, 810, 822, 834, 852, 855, 876, 887, 948, 957], "q = (1/2, 0, 1/2)": [40, 42, 57, 59, 69, 72, 79, 83, 84, 88, 90, 95, 103, 111, 118, 121, 133, 140, 147, 147, 162, 164, 167, 174, 174, 183, 184, 203, 207, 230, 233, 266, 267, 281, 314, 314, 325, 335, 348, 356, 360, 366, 380, 385, 396, 396, 410, 411, 447, 450, 517, 546, 630, 675, 740, 766, 795, 795, 827, 845, 852, 865, 865, 898, 935, 947], "q = (0, 1/2, 1/2)": [46, 50, 61, 62, 74, 76, 79, 80, 83, 90, 95, 103, 107, 108, 125, 126, 129, 139, 144, 151, 161, 164, 168, 170, 178, 190, 192, 203, 209, 226, 236, 262, 271, 274, 314, 317, 321, 327, 352, 355, 361, 370, 376, 382, 385, 390, 404, 414, 439, 452, 518, 520, 644, 669, 752, 759, 793, 806, 822, 833, 854, 857, 892, 896, 925, 965]}, "dispersion_cm-1": {"(ζ, 0, 0)": {"ζ = 0": [0, 0, 0, 41, 44, 53, 73, 79, 81, 84, 91, 96, 98, 103, 114, 122, 131, 134, 142, 160, 161, 164, 170, 178, 181, 185, 192, 199, 211, 237, 246, 253, 265, 288, 310, 321, 321, 336, 347, 356, 370, 375, 379, 388, 396, 404, 407, 413, 441, 460, 516, 555, 667, 686, 748, 758, 799, 812, 825, 830, 855, 855, 861, 910, 925, 942], "ζ = 1/4*": [24, 30, 42, 51, 55, 66, 71, 79, 85, 85, 88, 94, 98, 103, 113, 120, 130, 136, 140, 156, 159, 164, 168, 174, 178, 182, 188, 196, 210, 232, 237, 256, 273, 287, 311, 319, 325, 335, 346, 355, 367, 374, 384, 391, 393, 397, 408, 415, 442, 454, 517, 548, 661, 673, 753, 765, 801, 810, 825, 834, 854, 859, 864, 907, 924, 941], "ζ = 1/2": [37, 46, 53, 55, 60, 64, 75, 82, 87, 89, 89, 93, 96, 110, 110, 122, 132, 137, 145, 147, 154, 159, 163, 168, 175, 178, 187, 205, 207, 220, 232, 259, 280, 281, 316, 316, 333, 340, 344, 355, 365, 372, 389, 390, 392, 401, 402, 411, 446, 448, 520, 537, 649, 672, 756, 770, 801, 809, 830, 833, 854, 862, 864, 905, 923, 940]}, "(0, ζ, 0)": {"ζ = 0": [0, 0, 0, 40, 44, 53, 73, 79, 81, 86, 91, 96, 98, 105, 114, 131, 134, 134, 143, 151, 160, 164, 170, 176, 178, 185, 187, 208, 211, 237, 246, 247, 265, 288, 310, 312, 321, 333, 345, 356, 370, 370, 377, 388, 394, 404, 407, 413, 441, 453, 516, 535, 636, 667, 748, 767, 799, 818, 830, 831, 855, 861, 865, 877, 942, 960], "ζ = 1/4*": [19, 25, 39, 50, 53, 66, 70, 75, 80, 85, 87, 101, 103, 112, 119, 127, 132, 135, 143, 151, 160, 164, 169, 173, 180, 185, 189, 207, 208, 234, 238, 256, 268, 284, 310, 314, 322, 332, 345, 359, 365, 372, 377, 388, 389, 402, 404, 410, 441, 456, 516, 535, 633, 668, 748, 766, 799, 818, 828, 834, 854, 865, 867, 877, 943, 960], "ζ = 1/2": [34, 40, 45, 46, 56, 65, 76, 79, 82, 84, 94, 106, 110, 110, 126, 128, 128, 136, 142, 150, 160, 164, 167, 172, 180, 185, 193, 205, 205, 232, 232, 260, 276, 277, 310, 316, 321, 331, 345, 360, 362, 373, 379, 382, 390, 394, 401, 411, 441, 458, 516, 536, 630, 668, 749, 764, 799, 818, 827, 836, 853, 868, 871, 875, 945, 959]}, "(0, 0, ζ)": {"ζ = 0": [0, 0, 0, 39, 44, 53, 73, 80, 81, 83, 91, 96, 97, 101, 114, 125, 131, 134, 144, 160, 162, 164, 171, 178, 179, 185, 196, 211, 215, 237, 237, 246, 265, 279, 302, 310, 321, 334, 345, 356, 366, 370, 377, 388, 396, 404, 407, 413, 441, 450, 516, 520, 667, 671, 748, 756, 793, 799, 830, 843, 855, 858, 861, 890, 942, 949], "ζ = 1/4*": [19, 28, 39, 49, 58, 62, 69, 79, 82, 84, 87, 94, 102, 106, 111, 122, 127, 135, 148, 159, 162, 165, 172, 174, 179, 185, 195, 205, 213, 235, 237, 247, 273, 282, 301, 308, 322, 332, 347, 358, 365, 373, 380, 384, 396, 399, 407, 409, 440, 449, 517, 520, 667, 671, 747, 755, 791, 800, 831, 846, 854, 859, 866, 886, 940, 951], "ζ = 1/2": [33, 39, 49, 50, 64, 70, 71, 81, 84, 87, 92, 93, 100, 109, 114, 121, 122, 137, 149, 159, 161, 169, 170, 172, 180, 187, 191, 197, 210, 234, 237, 247, 281, 283, 301, 307, 324, 329, 349, 363, 363, 375, 383, 388, 389, 394, 403, 408, 440, 448, 519, 519, 667, 670, 746, 754, 790, 799, 833, 849, 857, 858, 873, 879, 938, 953]}}, "density_of_states": {"bin_width_cm-1": 50, "percent_of_modes": [3, 15, 11, 12, 6, 4, 7, 10, 6, 1, 3, 0, 1, 2, 1, 4, 4, 6, 2, 1]}, "mean_frequency_cm-1": 352, "mean_frequency_by_element_cm-1": {"Ba": 97, "V": 393, "O": 413}, "debye_temperature_of_the_mean_frequency_K": 676, "widest_gap_cm-1": 53, "branch_groups": [{"branches": 34, "range_cm-1": [0, 290], "kinetic_energy_percent": {"O": 47, "Ba": 35, "V": 18}}, {"branches": 14, "range_cm-1": [300, 419], "kinetic_energy_percent": {"O": 85, "V": 14}}, {"branches": 2, "range_cm-1": [438, 462], "kinetic_energy_percent": {"O": 88, "V": 11}}, {"branches": 2, "range_cm-1": [514, 577], "kinetic_energy_percent": {"O": 90, "V": 10}}, {"branches": 2, "range_cm-1": [630, 698], "kinetic_energy_percent": {"O": 80, "V": 19}}, {"branches": 12, "range_cm-1": [740, 974], "kinetic_energy_percent": {"O": 74, "V": 26}}], "zero_point_energy_meV_per_atom": 65.5, "vibrational_free_energy_meV_per_atom": {"50 K": 65, "100 K": 62, "200 K": 49, "298 K": 28, "600 K": -72, "1000 K": -259}, "vibrational_entropy_J_per_K_mol_atoms": {"50 K": 2.8, "100 K": 8.0, "200 K": 16.9, "298 K": 23.9, "600 K": 38.8, "1000 K": 50.8}, "isochoric_heat_capacity_J_per_K_mol_atoms": {"50 K": 5.0, "100 K": 10.0, "200 K": 15.9, "298 K": 19.1, "600 K": 22.9, "1000 K": 24.1}, "isochoric_specific_heat_at_298_K_J_per_g_K": 0.429, "mean_on_site_force_constant_N_per_m": {"Ba": 100, "V": 723, "O": 226}, "rms_displacement_along_one_axis_at_298_K_Å": {"Ba": 0.106, "V": 0.089, "O": 0.123}, "rms_displacement_along_one_axis_at_0_K_Å": {"Ba": 0.04, "V": 0.041, "O": 0.066}, "rms_displacement_by_axis_at_298_K_Å": {"Ba": {"a": 0.098, "b": 0.116, "c": 0.106}, "V": {"a": 0.087, "b": 0.091, "c": 0.091}, "O": {"a": 0.118, "b": 0.128, "c": 0.126}}}, "ground_state": {"method": "r²SCAN", "program": "dft", "energy_above_hull_meV_per_atom": 48, "magnetic_order": "none"}, "notes_on_the_results": {"notes": ["The zone's boundary is listed only where a wave doubles the cell. The softest mode there has 54% of its kinetic energy on Ba and 37% on O. O moves furthest.", "The remaining notes are on the crystal's structure and ground state.", "The crystal lies 48 meV per atom above another structure of this formula, one from the Materials Project in space group P-1 too but with its atoms arranged differently."]}, "run_times": {"this_property": ["r²SCAN single point, 298 runs: from 8 s (22 atoms, 4×4×4 k-mesh) to 1.9 min (44 atoms, 32 k-points) on 16 vCPUs, summing to 2.8 h.", "r²SCAN DFPT permittivity and Born charges with their ground state (22 atoms, 36 k-points, further k-points of its own for the field's response): 72 s on 16 vCPUs (Intel Xeon).", "phonopy, phonon spectrum and thermal properties from given force constants (22 atoms): 10 s on 4 vCPUs (AMD EPYC).", "phonopy, phonon density of states from given force constants (22 atoms): 4 s on 4 vCPUs (AMD EPYC).", "phonopy, phonon dispersion from given force constants (22 atoms): 1 s on 4 vCPUs (AMD EPYC).", "Together these used 44 vCPU-hours."]}}